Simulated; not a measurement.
{"formula": "SbNH3F6", "space_group": "C2/c", "property": "band gap", "method": {"name": "HSE06, without phonons or spin–orbit coupling, but for the values that name the coupling", "program": "dft", "known_error": "In our tests on crystals of molecules or rare-gas atoms, HSE06's gap was 2 to 4.6 eV narrower than our G₀W₀'s and 3.8 narrower than one measured band gap, though 0.3 above one edge of absorption."}, "notes": ["The change that spin–orbit coupling makes to the gap is from HSE06 made self-consistent with it.", "Coordinates of k are in the reciprocal axes of the conventional cell."], "values": {"band_gap_eV": 7.48, "gap_type": "indirect", "valence_top_at": "zone-boundary point k = (0, 1, 0)", "conduction_bottom_at": "Γ", "least_direct_gap_eV": 7.52, "least_direct_gap_at": "Γ", "band_gap_with_spin_orbit_eV": 7.48, "least_direct_gap_with_spin_orbit_eV": 7.53}, "structure": {"cell": {"a": 7.235, "b": 12.284, "c": 10.318, "beta": 91.67}, "sites": [["Sb", "4a", 0, 0, 0], ["Sb", "4e", 0, 0.345, 0.25], ["N", "8f", 0.0162, 0.337, 0.681], ["H", "8f", 0.0125, 0.2575, 0.6472], ["H", "8f", 0.0864, 0.3818, 0.8666], ["H", "8f", 0.1445, 0.3704, 0.6644], ["F", "8f", 0.0205, 0.116, 0.6212], ["F", "8f", 0.0845, 0.3393, 0.4258], ["F", "8f", 0.1051, 0.0941, 0.3781], ["F", "8f", 0.1658, 0.4588, 0.2131], ["F", "8f", 0.1848, 0.2438, 0.2056], ["F", "8f", 0.2394, 0.0517, 0.0497]], "relaxed_in": "r²SCAN+rVV10", "starting_structure": "a calculated one from the Materials Project"}, "ground_state": {"method": "r²SCAN+rVV10", "program": "dft", "energy_above_hull_meV_per_atom": 39, "band_gap_eV": 5.96, "band_gap_with_spin_orbit_eV": 5.96, "magnetic_order": "none"}, "run_times": {"this_property": ["HSE06 single point with band energies (44 atoms, 18 k-points, bands at 4 k-points): 20 s on 16 vCPUs (AMD EPYC).", "HSE06 single point (44 atoms, 12 k-points): 12 s on 16 vCPUs (AMD EPYC).", "HSE06+SOC single point (44 atoms, 12 k-points): 70 s on 32 vCPUs (AMD EPYC).", "Together these used 46 vCPU-minutes."]}}